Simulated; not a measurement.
{"formula": "Sr3Al2HfO8", "space_group": "P-3m1", "property": "Bader charges", "method": {"name": "r²SCAN, with Bader's analysis of the density", "program": "our DFT code", "known_error": "In our tests on over 100 crystals, our DFT code's and VASP's mean charges of an element differed by 0.01 e in the median, and by about 0.3 e at most, in perchlorates, where our DFT code's match a calculation with all the electrons."}, "notes": ["Sites are numbered by element in the order of the structure's list, and are given only where an element's atoms differ by 0.05 e or more.", "A Bader charge is not an oxidation state: in a salt it's usually smaller, and in an alloy it also counts how the atoms share the space.", "Our own script averages the atoms' charges, and gives any maximum of the density on a bond between two like atoms of a non-metal or metalloid to those atoms.", "The values leave out spin–orbit coupling.", "The remaining notes are on the crystal's structure and ground state.", "The gap in r²SCAN is typically 20 to 30% too narrow, by our tests."], "structure": {"cell": {"a": 5.619, "c": 7.082}, "sites": [["Sr", "1a", 0, 0, 0], ["Sr", "2d", "1/3", "2/3", 0.3427], ["Al", "2d", "1/3", "2/3", 0.7868], ["Hf", "1b", 0, 0, 0.5], ["O", "2d", "1/3", "2/3", 0.0256], ["O", "6i", 0.1695, 0.8305, 0.6754]], "relaxed_in": "r²SCAN", "starting_structure": "a calculated one from the Alexandria database"}, "values": {"mean_charges_e": {"Sr": 1.62, "Al": 2.55, "Hf": 2.69, "O": -1.58}, "charges_of_unlike_sites_e": {"Sr1": 1.68, "Sr2": 1.59}, "mean_basin_volumes_Å3": {"Sr": 16.9, "Al": 3.5, "Hf": 9.5, "O": 15.8}}, "ground_state": {"method": "r²SCAN", "program": "our DFT code", "energy_above_hull_meV_per_atom": 68, "magnetic_order": "none"}, "run_times": {"this_property": ["Our DFT code, r²SCAN single point with Bader charges (14 atoms, 243 k-points): 16 s on 4 vCPUs (AMD EPYC)."]}}